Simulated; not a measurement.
{"formula": "Cs3NaHg2F9", "space_group": "P-3m1", "property": "magnetocrystalline anisotropy and orbital moments", "method": {"name": "r²SCAN with spin–orbit coupling, by second variation with a local stand-in for r²SCAN's exchange–correlation kernel in the spins' response", "program": "dft", "known_error": "On 20 ferromagnetic metals in our tests, given their measured structures and orders, it had the measured easy direction for 15 and the anisotropy constant within a factor of two for 10, but another order can reverse its sign."}, "notes": ["These values belong to the calculated collinear order, which may well not be the real one, and another order would have others.", "The finest k-mesh has 1,152 points, with 153 empty bands and a smearing of 0.1 eV.", "An element's sites are numbered as they come in the structure.", "The remaining notes are on the crystal's structure and ground state.", "Without a U, r²SCAN can turn an insulating oxide or halide with moments into a metal.", "r²SCAN can give a metal moments that are too large, or that the real one lacks, and can choose the wrong order."], "caution": "The crystal's structure or ground state is in some doubt; see the notes after the results.", "structure": {"cell": {"a": 6.373, "c": 7.812}, "sites": [["Cs", "1a", 0, 0, 0], ["Cs", "2d", "1/3", "2/3", 0.3445], ["Na", "1b", 0, 0, 0.5], ["Hg", "2d", "1/3", "2/3", 0.83], ["F", "3e", 0.5, 0, 0], ["F", "6i", 0.1675, 0.8325, 0.6739]], "relaxed_in": "r²SCAN", "starting_structure": "a calculated one from the Alexandria database"}, "values": {"anisotropy_constant_MJ_per_m3": null}, "ground_state": {"method": "r²SCAN", "program": "dft", "energy_above_hull_meV_per_atom": 0, "magnetic_order": "ferromagnetic", "kind_of_order_is_decided_in_this_method": false}, "notes_on_the_results": {"notes": ["None of the figures below is given as a value, since it is an oxide or a halide that comes out as a metal, which is often false and then spoils the anisotropy.", "Spin–orbit coupling is added to the collinear state by second variation. In r²SCAN the spin moments within atomic spheres are Hg 0.17, F1 0.11, F2 0.07 μB.", "The spins come out lying in the plane at right angles to c. Along c they cost 0.0020 meV per magnetic atom more, so K = −0.0023 MJ/m³, to within about 0.0016 from the k-points and their smearing.", "Orbital moments within atomic spheres, in second variation, with the spins along c and then along a, and positive where parallel to the atom's spin: Hg 0.073 and 0.072; F1 −0.007 and −0.007; F2 −0.004 and −0.004 μB.", "The remaining notes are on the crystal's structure and ground state.", "The magnetic order is undecided, since the lowest states are too close to rank with confidence.", "The Hg ions lie on a symmetry axis and, by a rough count from the net moment, may have their d level partly filled, and no run started from a Jahn–Teller distortion that alternates from ion to ion. So r²SCAN could have missed a gap that needs such a distortion, or an order of the orbitals or charges.", "The ground state's Fermi level lies about 0.2 eV below a gap of about 2.8 eV, with 1 hole between them for every 15 atoms."]}, "run_times": {"this_property": ["r²SCAN single point with force-theorem magnetic anisotropy, 2 runs (15 atoms, 144 k-points, spin-polarised): 41 s and 2.1 min (1,152-point k-mesh for the non-self-consistent bands) on 16 vCPUs (Intel Xeon).", "pymatgen, Ewald sums of magnetic dipoles: 1 s on 4 vCPUs (AMD EPYC).", "Together these used 44 vCPU-minutes."]}}